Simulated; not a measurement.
{"material": "amorphous Hf₅₈Ti₂₁Si₁₁Y₁₀ oxide", "nominal_atomic_percent": {"Hf": 19.66, "O": 66.1, "Si": 3.73, "Ti": 7.12, "Y": 3.39}, "how_its_cells_were_made": "The learned potential PET-MAD-S 1.6 cooled 6 melts of about 101 atoms (starting temperature 4000 to 4500 K) at 87 to 98 K/ps, with its pressure corrected to DFT's, to 45% of their starting temperature, and then to 300 K in a few ps. VASP, in r²SCAN+rVV10 without spin, then relaxed each glass's atoms and volume at 0 K. Springs kept the hot anions from pairing. So fast a quench leaves more disorder than a real glass has, and the composition may really crystallise or unmix.", "cell": "Number 1 of 6. One cell's values scatter about the glass's.", "atoms_in_the_cell": {"Hf": 20, "O": 68, "Si": 4, "Ti": 7, "Y": 4}, "structure": {"method": "A learned potential's quench, last relaxed in r²SCAN+rVV10 by our DFT code.", "cubic_cell_side_angstrom": 10.809, "positions_angstrom": {"Hf": [[0.08, 4.92, 5.93], [7.67, 7.18, 9.15], [4.73, 7.85, 3.92], [7.05, 7.65, 1.62], [9.27, 9.8, 6.9], [1.69, 6.74, 4.0], [10.48, 9.89, 2.51], [9.2, 7.24, 3.91], [9.58, 9.77, 10.06], [4.43, 0.36, 3.69], [6.42, 10.38, 0.05], [5.48, 9.26, 6.87], [7.43, 9.9, 3.84], [8.75, 4.91, 0.78], [3.01, 9.27, 1.1], [2.6, 3.01, 5.47], [0.64, 4.01, 2.8], [3.87, 7.66, 9.16], [7.54, 2.33, 2.51], [6.13, 2.69, 5.38]], "O": [[0.89, 1.85, 9.72], [4.64, 9.14, 10.63], [9.35, 3.43, 10.14], [9.26, 3.41, 2.29], [1.73, 7.43, 8.39], [0.82, 6.85, 6.11], [2.35, 10.6, 10.4], [6.88, 7.81, 3.7], [3.22, 2.22, 8.38], [2.8, 10.36, 4.5], [7.02, 3.7, 0.85], [4.36, 1.53, 2.0], [5.7, 3.35, 3.31], [7.35, 5.72, 7.87], [1.6, 10.5, 1.99], [5.5, 3.69, 9.36], [6.67, 4.71, 5.69], [8.78, 8.8, 2.49], [4.28, 5.88, 4.36], [5.53, 1.06, 9.8], [10.24, 0.32, 0.74], [7.32, 9.95, 6.85], [7.7, 8.67, 10.71], [4.24, 4.23, 1.35], [0.24, 0.11, 4.28], [4.15, 5.84, 10.29], [1.1, 2.64, 1.29], [4.24, 3.92, 6.34], [6.49, 2.21, 7.31], [3.39, 8.8, 7.52], [7.3, 1.19, 0.93], [8.0, 0.13, 9.55], [2.92, 7.65, 2.63], [2.86, 3.06, 3.37], [8.89, 0.57, 3.24], [8.4, 6.27, 2.25], [1.37, 4.73, 9.67], [4.29, 9.55, 2.54], [9.21, 4.12, 6.8], [10.73, 8.63, 0.49], [0.16, 2.98, 4.61], [4.49, 0.12, 7.44], [9.46, 0.91, 6.33], [9.0, 9.05, 5.03], [8.08, 2.65, 4.63], [9.11, 8.39, 8.43], [2.88, 7.8, 5.31], [10.54, 5.63, 3.86], [8.82, 6.31, 5.69], [6.6, 9.7, 1.96], [9.24, 6.23, 10.06], [2.59, 7.5, 0.16], [5.15, 6.89, 1.96], [0.26, 8.12, 3.46], [5.56, 7.45, 5.89], [1.7, 1.21, 6.17], [4.08, 6.18, 7.65], [1.12, 9.48, 6.42], [6.84, 6.13, 0.01], [10.77, 4.97, 0.99], [1.5, 3.98, 6.98], [2.03, 5.45, 2.22], [10.62, 10.42, 8.53], [6.45, 0.95, 3.91], [1.79, 4.79, 4.67], [4.3, 1.77, 5.19], [5.45, 9.68, 4.8], [5.85, 8.12, 8.58]], "Si": [[1.99, 7.99, 6.77], [4.27, 3.07, 2.52], [8.02, 5.17, 6.52], [1.48, 10.67, 5.29]], "Ti": [[1.17, 0.9, 0.56], [5.59, 4.66, 10.81], [4.97, 5.71, 6.02], [4.93, 1.64, 8.21], [3.47, 6.19, 1.38], [0.36, 3.47, 10.45], [9.64, 1.64, 4.75]], "Y": [[3.16, 4.39, 8.46], [7.54, 2.26, 9.65], [0.52, 6.79, 10.22], [1.94, 0.37, 8.28]]}}, "density": {"method": "The volume that VASP's r²SCAN+rVV10 gave after the learned potential's quench.", "known_error": "It was 4% from the measured density (root mean square) in 45 oxide glasses and dense films.", "g_per_cm3": 7.18}, "thermal_conductivity": {"method": "Calculated by the harmonic theory of Allen and Feldman, in r²SCAN+rVV10 without spin, by our plane-wave PAW DFT code. That relaxed the cell's atoms again at its volume, to 0.003 eV/Å, and found its force constants by perturbation theory, at 500 eV and Γ. They were interpolated to 4×4×4 wavevectors, with the long-ranged forces of the Born charges. A mode's diffusivity sums its couplings to the others by the heat flux, and we gave that sum's delta function a Gaussian's standard deviation of 1.2 meV, which is four spacings of the lower half of the modes. The modes have Bose–Einstein statistics, and the structure is frozen at every temperature. Anharmonicity, the long free paths of sound waves, any electrons' heat and a film's interfaces are left out.", "known_error": "It usually reads low, and it failed its check on films. For about 55 bulk oxide glasses at room temperature, it gave a median 0.8 of the measured value, and 0.65 to 1.1 for eight in ten. About a quarter of those were measured as diffusivities, which we multiplied by our own heat capacities. For 19 oxide and nitride films the median was 0.8 too, but that range was 0.5 to 1.6, and it predicted the changes between one laboratory's films no better than assuming none. In–Zn and In–Ga–Zn oxides read 0.45 to 0.75, and no oxide of Hf or Zr could be checked. Other temperatures are nearly unchecked, and the cold values can be much lower still, as Si₃N₄'s was at 100 K.", "at_300_k_w_per_m_k": 0.808, "along_x_y_and_z_at_300_k_w_per_m_k": [0.821, 0.852, 0.75], "by_temperature_w_per_m_k": {"100 K": 0.373, "150 K": 0.529, "200 K": 0.65, "250 K": 0.741, "300 K": 0.808, "400 K": 0.892, "500 K": 0.941, "600 K": 0.97}}, "dielectric_response": {"method": "Perturbation theory in r²SCAN+rVV10 by our DFT code, on a shifted 2×2×2 mesh, with the ions' part from the harmonic modes at Γ. One soft mode can dominate that part in a cell.", "known_error": "These weren't themselves checked against measurements. In 356 oxide cells both constants were a median 2% above those of a method in VASP, whose static constant erred by about 25% against measured oxides. That one was 1.6 to 1.8 times too high for five of nine films with much La or Zr, and only 0.4 to 0.6 of the four highest measured constants, those of Nb₂O₅, SrTa₂O₆, LaLuO₃ and a bismuth borate.", "electronic_dielectric_constant": 4.23, "static_dielectric_constant": 17.4, "mean_born_charges_e": {"Hf": 4.96, "O": -2.38, "Si": 3.67, "Ti": 4.49, "Y": 4.09}}, "run_times": ["r²SCAN+rVV10 relaxation, perturbation theory with a field and Allen–Feldman sums in our DFT code (103 atoms): 944 s on 16 vCPUs (AMD EPYC)."]}